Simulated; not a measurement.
{"formula": "Zr3ZnC", "space_group": "Cmcm", "property": "phonon-limited electrical resistivity", "method": {"name": "Harmonic phonons and their coupling to the electrons by linear response in r²SCAN, without spin–orbit coupling, and then the Boltzmann equation, whose result our own script scales to the converged plasma energy", "program": "dft", "known_error": "In our tests it gave 0.35 to 1.6 times the measured resistivities of 37 compounds, and typically 0.85 times."}, "notes": ["The mesh of phonons stands for a supercell 12 Å wide. The electrons' smearing of 0.4 eV, with which the phonons were calculated, can hide a weak charge-density wave. For the sums over the Fermi surface, the phonons and their coupling were interpolated onto a much denser mesh.", "The resistivity that is given without an axis is the inverse of the conductivity's mean over directions, the mean free path is a mean too, and the plasma energy a root mean square.", "In our tests on 20 superconductors, λ in r²SCAN was typically 1.5 times the value inferred from experiment."], "caution": "Some of these results are doubtful; see the notes after them.", "structure": {"cell": {"a": 3.385, "b": 11.599, "c": 9.041}, "sites": [["Zr", "4c", 0, 0.0505, 0.25], ["Zr", "8f", 0, 0.3725, 0.0496], ["Zn", "4c", 0, 0.7465, 0.25], ["C", "4a", 0, 0, 0]], "relaxed_in": "r²SCAN", "starting_structure": "a calculated one, made by putting other elements into a structure from the Materials Project or the Crystallography Open Database and relaxing it with the learned potential PET-OMat"}, "values": {"resistivity_300K_microohm_cm": 61, "resistivity_by_axis_300K_microohm_cm": {"a": 35, "b": 98, "c": 93}, "resistivity_rise_300K_percent_per_K": 0.37, "resistivity_77K_microohm_cm": 9.6, "resistivity_of_8nm_wire_along_best_of_three_axes_300K_microohm_cm": 42, "current_weighted_mean_free_path_300K_nm": 3.2, "drude_lifetime_300K_fs": 8.1, "electronic_thermal_conductivity_by_wiedemann_franz_300K_W_per_m_K": 12, "plasma_energy_eV": 3.1, "plasma_energy_by_axis_eV": {"a": 4.4, "b": 2.3, "c": 2.3}, "root_mean_square_fermi_speed_1e6_m_per_s": 0.33, "states_of_both_spins_at_fermi_level_per_eV_per_atom": 0.63, "electron_phonon_coupling_lambda": 0.47, "transport_electron_phonon_coupling": 0.56, "phonon_energy_below_which_half_of_the_transport_coupling_lies_meV": 17, "phonon_energy_below_which_half_of_the_resistivity_at_77K_lies_meV": 14}, "ground_state": {"method": "r²SCAN", "program": "dft", "energy_above_hull_meV_per_atom": 0, "magnetic_order": "none"}, "notes_on_the_results": {"notes": ["In μΩ cm, the resistivity is 1207 times the transport coupling, λ_tr, over the square of the plasma energy in eV, times 0.94 for how fully 300 K excites the phonons, and times 0.95 for the rest: the current favours the states that scatter least, and the bands change within kT of the Fermi level. The rise with temperature and the value at 77 K are by Ziman's formula, which at 77 K lay 10 to 80% above the full Boltzmann equation in our tests.", "The wire is a square one along a, the best of three directions at right angles, whose walls scatter every electron diffusely. Wires in other directions may differ: in our two tests on cubic metals, they gave up to 7% more in NiAl, and about twice as much in ReO₃.", "The mean free path isn't scaled to the converged plasma energy, and its convergence with the mesh for the Fermi surface wasn't checked. With an eighth of the points on the mesh for the Fermi surface, the resistivity comes out within 1%, and the wire's differs by 1%. The full mesh's density of states is within 3% of the converged one. The phonons' own mesh wasn't refined. At q = (0, 0, 0.5), q = (0, 1, 0), q = (0.5, 0.5, 0) and q = (0.5, 0.5, 0.5) in the reciprocal axes of the cell that is given, where a distortion would double the primitive cell, the phonons are merely interpolated, so an instability there could be missed."]}, "run_times": {"this_property": ["r²SCAN single point, 2 runs (10 atoms): 12 s (81 k-points) and 31 s (576 k-points) on 4 vCPUs (Intel Xeon).", "r²SCAN relaxation (10 atoms, 288 k-points, 3 steps): 11 s on 16 vCPUs (Intel Xeon).", "r²SCAN DFPT electron–phonon coupling with its ground state, Boltzmann resistivity and Eliashberg equations (10 atoms, 270 k-points, 10-point q-mesh, 5,120-point fine k- and q-mesh): 69 min on 60 vCPUs (Intel Xeon).", "Together these used 69 vCPU-hours."]}}